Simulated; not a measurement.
{"formula": "Ca3Ga2P4", "space_group": "C2/c", "property": "Seebeck coefficient against doping and temperature", "of": {"carriers": "holes"}, "method": {"name": "Boltzmann equation at a constant relaxation time, on HSE06's bands with spin–orbit coupling, as our own script fitted them to its levels and r²SCAN's", "program": "The DFT code and BoltzTraP2 26.3.1"}, "notes": ["BoltzTraP2 interpolated the bands from 374 k-points that symmetry leaves distinct, and misses further points near the edges by about 3 meV.", "Each mass is that of one parabolic band with as many holes and the same conductivity or Seebeck coefficient.", "The values without an axis are for grains of all orientations side by side. In so low a symmetry the axes are the conductivity's principal ones, which are found anew at each doping and temperature.", "While one sign of carrier conducts, the coefficient depends on how the relaxation time changes with energy, and not on its length. The second set of values has scattering in proportion to the density of states, which in doped crystals missed measurements by more, nearly always falling short, and sometimes had the wrong sign.", "Doping only moves the Fermi level in the static crystal's bands, which is crude at 10²¹ per cm³. Phonon drag and polarons are left out, and whether the crystal can be so doped or so heated isn't calculated.", "The remaining notes are on the crystal's structure and ground state.", "The gap in r²SCAN is typically 20 to 30% too narrow, by our tests."], "caution": "Some of these results are doubtful; see the notes after them.", "values": {"net_doping_per_cm3": [1e+18, 1e+19, 1e+20, 1e+21], "seebeck_coefficient_microvolt_per_K": {"300 K": [367, 181, 58, null], "600 K": [465, 271, 113, null], "900 K": [528, 333, 160, null]}, "seebeck_coefficient_with_scattering_by_density_of_states_microvolt_per_K": {"300 K": [309, 130, 22, null], "600 K": [399, 207, 54, null], "900 K": [455, 260, 87, null]}, "seebeck_coefficient_by_axis_microvolt_per_K": {"best conducting": {"300 K": [364, 178, 53, null], "600 K": [457, 264, 103, null], "900 K": [517, 321, 146, null]}, "second": {"300 K": [372, 186, 65, null], "600 K": [475, 282, 124, null], "900 K": [542, 347, 173, null]}, "third": {"300 K": [369, 184, 64, null], "600 K": [472, 280, 124, null], "900 K": [542, 347, 176, null]}}, "conductivity_over_relaxation_time_1e18_per_ohm_m_s": {"300 K": [0.078, 0.75, 5.9, null], "600 K": [0.067, 0.66, 5.5, null], "900 K": [0.058, 0.57, 5.0, null]}, "conductivity_over_relaxation_time_by_axis_1e18_per_ohm_m_s": {"best conducting": {"300 K": [0.14, 1.3, 9.6, null], "600 K": [0.11, 1.1, 8.7, null], "900 K": [0.094, 0.92, 7.7, null]}, "second": {"300 K": [0.051, 0.5, 4.3, null], "600 K": [0.046, 0.46, 4.1, null], "900 K": [0.042, 0.42, 3.9, null]}, "third": {"300 K": [0.047, 0.45, 3.8, null], "600 K": [0.042, 0.41, 3.6, null], "900 K": [0.038, 0.38, 3.5, null]}}, "undoped_seebeck_coefficient_microvolt_per_K": {"900 K": 416}, "undoped_seebeck_coefficient_with_scattering_by_density_of_states_microvolt_per_K": {"900 K": 876}, "undoped_seebeck_coefficient_by_axis_microvolt_per_K": {"best conducting": {"900 K": 656}, "second": {"900 K": 115}, "third": {"900 K": 292}}, "undoped_conductivity_over_relaxation_time_1e18_per_ohm_m_s": {"900 K": 0.00019}, "undoped_conductivity_over_relaxation_time_by_axis_1e18_per_ohm_m_s": {"best conducting": {"900 K": 0.00026}, "second": {"900 K": 0.00015}, "third": {"900 K": 0.00015}}, "undoped_carriers_of_each_sign_per_cm3": {"900 K": 2300000000000000.0}, "fermi_level_below_the_valence_band_top_eV": {"300 K": [-0.04, 0.03, 0.17, null], "600 K": [-0.15, -0.02, 0.15, null], "900 K": [-0.28, -0.1, 0.12, null]}, "conductivity_mass_in_electron_masses": {"300 K": [0.36, 0.37, 0.48, null], "600 K": [0.42, 0.43, 0.51, null], "900 K": [0.49, 0.49, 0.56, null]}, "seebeck_mass_in_electron_masses": {"300 K": [0.37, 0.38, 0.43, null], "600 K": [0.4, 0.4, 0.45, null], "900 K": [0.44, 0.44, 0.48, null]}, "highest_power_factor_over_relaxation_time_1e10_W_per_m_K2_s": {"300 K": 2.6, "600 K": 7.1, "900 K": 14}, "doping_at_that_power_factor_per_cm3": {"300 K": 2e+19, "600 K": 7e+19, "900 K": 1e+21}, "seebeck_coefficient_at_that_power_factor_microvolt_per_K": {"300 K": 139, "600 K": 134, "900 K": 69}, "with_a_coefficient_of_at_least_100_microvolt_per_K": {"highest_power_factor_over_relaxation_time_1e10_W_per_m_K2_s": {"900 K": 13}, "doping_at_that_power_factor_per_cm3": {"900 K": 2e+20}, "seebeck_coefficient_at_that_power_factor_microvolt_per_K": {"900 K": 123}}, "gap_of_these_bands_eV": 1.68}, "structure": {"cell": {"a": 12.619, "b": 9.851, "c": 6.454, "beta": 91.02}, "sites": [["Ca", "4e", 0, 0.1004, 0.25], ["Ca", "8f", 0.1215, 0.3728, 0.9759], ["Ga", "8f", 0.2026, 0.1213, 0.5918], ["P", "8f", 0.1141, 0.3279, 0.4785], ["P", "8f", 0.1539, 0.088, 0.9382]], "relaxed_in": "r²SCAN", "starting_structure": "a calculated one from the Materials Project"}, "ground_state": {"method": "r²SCAN", "program": "dft", "energy_above_hull_meV_per_atom": 0, "magnetic_order": "none"}, "notes_on_the_results": {"notes": ["The bands are r²SCAN's, corrected by a fit to HSE06's own levels at 35 k-points. Near the edges the fit misses a point that is left out of it by about 6 meV, on average.", "The bands have a gap of 1.68 eV, against a gap of 1.31 eV in r²SCAN with spin–orbit coupling.", "Within 0.3 eV of their top, the valence bands have maxima at Γ (one valley).", "The undoped values hang on the gap, and the coefficient above all on the assumption that electrons and holes have the same relaxation time. At 900 K they hold only for a perfect crystal, since a real one's defects can outnumber so few carriers. At 900 K the coefficient can be tens of μV/K off, since the sums count no state over 18 kT from the Fermi level. At 300 and 600 K the gap is too wide for the sums to give them.", "A null Seebeck coefficient at one doping is where the Fermi level would lie over 0.5 eV beyond the gap, which wasn't calculated.", "The highest power factor is sought among the dopings of 10¹⁷ to 10²¹ per cm³ that give the coefficient the carriers' own sign, and leave the Fermi level within 0.5 eV of the gap. At 900 K it is still rising at one of those limits. At 900 K its coefficient is under 100 μV/K in size, so the carriers' own conduction of heat would leave a poor thermoelectric."], "on_the_method": {"known_error": "In our only tests with gaps over 1 eV in r²SCAN, on three oxides and TiCoSb, whose gaps reach 2.2 eV, it fell short of all 14 measured coefficients, typically by a third."}}, "run_times": {"this_property": ["r²SCAN+SOC single point with band energies, 10 runs (18 atoms, 24 k-points): from 13 s (bands at 4 k-points) to 70 s (bands at 70 k-points) on 16 vCPUs (AMD EPYC), summing to 7.9 min.", "Gaussian-process model of a hybrid's correction to the bands, 3 runs: 2 s each on 4 vCPUs (Intel Xeon), summing to 6 s.", "HSE06+SOC single point with band energies, 2 runs (18 atoms, 8 k-points, light settings): 3.5 min (bands at 12 k-points) and 5.6 min (bands at 18 k-points) on 16 vCPUs (AMD EPYC).", "BoltzTraP2, band interpolation and Boltzmann transport (18 atoms, 11 bands, 374 irreducible k-points): 3 s on 4 vCPUs (Intel Xeon).", "BoltzTraP2, band interpolation and search for valleys (18 atoms, 11 bands, 374 irreducible k-points): 2 s on 4 vCPUs (Intel Xeon).", "Together these used 4.5 vCPU-hours."]}}